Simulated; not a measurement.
{"formula": "Ti3Mn2Ru", "space_group": "P4/mmm", "property": "relaxed structure and formation energy", "method": {"name": "r²SCAN", "program": "dft", "known_error": "On magnetic metals in our tests, it missed measured formation enthalpies by 0.08 eV per atom and volumes by 2% on average. Its competing phases and elements may have used any of our builds. Put on one zero, their energies agreed within 0.13 meV per atom in nine of ten, but about one magnetic run in fifty ended in another state."}, "notes": ["A learned potential took the relaxation's first steps, and DFT finished it. No distortion of lower symmetry was looked for, except any that an order of spins or orbitals brings, so the crystal may be unstable against one.", "The hull is built from a list of measured and predicted phases of these elements, in the same method. Most of those were relaxed by a learned potential and then loosely by DFT, which in a few left the potential's cell as it was.", "In our tests the cohesive energies of 22 transition metals missed by 0.4 eV per atom on average, and a compound carries its elements' errors in proportion.", "The states at the Fermi level are averaged over about 0.1 eV.", "A label such as Ti1 counts that element's sites, in the structure's order.", "The formation energy is relative to ω-Ti (lower in r²SCAN than its usual form), antiferromagnetic δ-Mn (lower in r²SCAN than its usual form) and hcp Ru.", "Our list of phases has no other structure of this formula, so none was compared.", "r²SCAN can give a metal moments that are too large, or that the real one lacks, and can choose the wrong order."], "caution": "Some of these results are doubtful; see the notes after them.", "values": {"formation_energy_eV_per_atom": -0.368, "energy_above_hull_meV_per_atom": 0, "cohesive_energy_eV_per_atom": 4.84, "band_gap_eV": 0.0, "states_at_fermi_level_per_eV_per_atom": 0.62, "unenhanced_sommerfeld_coefficient_mJ_per_K2_per_mol_of_atoms": 1.45, "density_g_per_cm3": 6.99, "volume_Å3_per_atom": 14.03, "magnetic_order": "ferrimagnetic", "kind_of_order_is_decided_in_this_method": false, "net_moment_μB_per_formula_unit": 1.71, "dimensions_of_bonding": 3, "is_polar": false, "nearest_neighbours_Å": {"Ti–Mn": 2.62, "Ti–Ru": 2.64}, "neighbours": {"Ti1": "8 Mn at 2.62 Å and 6 Ti (2 at 3.02 and 4 at 3.04 Å)", "Ti2": "4 Mn at 2.64 Å, 4 Ru at 2.64 Å and 6 Ti (1 at 3.02, 4 at 3.04 and 1 at 3.07 Å)", "Mn": "8 Ti (4 at 2.62 and 4 at 2.64 Å), 5 Mn (1 at 2.98 and 4 at 3.04 Å) and 1 Ru at 3.07 Å", "Ru": "8 Ti at 2.64 Å, 4 Ru at 3.04 Å and 2 Mn at 3.07 Å"}, "lowest_mixture_of_other_formulas": [{"formula": "Ti4Mn3Ru", "space_group": "P4/mmm", "share_of_atoms": 0.857, "formation_energy_eV_per_atom": -0.308, "structure_is_by_analogy": true}, {"formula": "Ti6MnRu5", "space_group": "Immm", "share_of_atoms": 0.143, "formation_energy_eV_per_atom": -0.727, "structure_is_from": "Alexandria"}], "energy_above_that_mixture_meV_per_atom": 0}, "structure": {"cell": {"a": 3.038, "c": 9.117}, "sites": [["Ti", "1a", 0, 0, 0], ["Ti", "2g", 0, 0, 0.3316], ["Mn", "2h", 0.5, 0.5, 0.1636], ["Ru", "1d", 0.5, 0.5, 0.5]], "relaxed_in": "r²SCAN", "before_relaxation": {"source": "a calculated one from the Alexandria database", "space_group": "P4/mmm", "cell": {"a": 3.023, "c": 9.037}, "sites": [["Ti", "1a", 0, 0, 0], ["Ti", "2g", 0, 0, 0.3264], ["Mn", "2h", 0.5, 0.5, 0.1635], ["Ru", "1d", 0.5, 0.5, 0.5]]}}, "notes_on_the_results": {"notes": ["The relaxed crystal is itself among the listed phases, one from Alexandria.", "The magnetic order is undecided, since the lowest states are too close to rank with confidence."]}, "run_times": {"relaxation_and_ground_state": ["The learned potential PET-OMat, first guess at the structure, which DFT may not use (6 atoms): 15 s on 4 vCPUs (AMD EPYC).", "r²SCAN single point, 3 runs (spin-polarised): from 16 s (6 atoms, 128 k-points) to 87 s (12 atoms, 294 k-points, light settings) on 4 vCPUs (AMD EPYC), summing to 2.0 min.", "r²SCAN relaxation, 2 runs (6 atoms, 432 k-points): 11 s (6 steps) and 26 s (spin-polarised, 8 steps) on 4 vCPUs (AMD EPYC).", "r²SCAN relaxation, 5 runs: from 9 s (6 atoms, 1,152 k-points, 4 steps) to 53 s (12 atoms, 528 k-points, spin-polarised, 7 steps) on 16 vCPUs, summing to 2.6 min.", "r²SCAN single point, 20 runs: from 8 s (6 atoms, 486 k-points, light settings) to 48 s (12 atoms, 216 k-points, spin-polarised, light settings) on 4 vCPUs (AMD EPYC), summing to 6.1 min.", "r²SCAN single point, 7 runs (12 atoms, spin-polarised): from 10 s (294 k-points, light settings) to 49 s (528 k-points) on 16 vCPUs, summing to 2.5 min.", "r²SCAN single point with band energies (6 atoms, 1,024 k-points, bands at 234 k-points, spin-polarised): 11 s on 16 vCPUs (AMD EPYC).", "Together these used 2.0 vCPU-hours."]}}